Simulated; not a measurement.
{"formula": "InSb2Se3", "space_group": "P-3m1", "property": "band gap", "method": {"name": "HSE06, without phonons or spin–orbit coupling, but for the values that name the coupling", "program": "dft", "known_error": "In our tests HSE06 closed several narrow gaps, of up to 0.3 eV, and an optical one of 0.75 eV. A zero can also be false where the real crystal has a lower symmetry."}, "notes": ["The calculation keeps the crystal's symmetry, so it could miss a gap that needs orbitals or charges to order, or atoms to pair.", "The change that spin–orbit coupling makes to the gap is from HSE06 made self-consistent with it.", "A gap that the coupling opens usually lies between inverted bands.", "The remaining notes are on the crystal's structure and ground state.", "The ground state's two gaps alone don't show whether spin–orbit coupling has inverted the bands."], "caution": "The crystal's structure or ground state is in some doubt; see the notes after the results.", "structure": {"cell": {"a": 4.046, "c": 23.286}, "sites": [["In", "2c", 0, 0, 0.1202], ["Sb", "2d", "1/3", "2/3", 0.2771], ["Sb", "2d", "1/3", "2/3", 0.5349], ["Se", "2c", 0, 0, 0.3428], ["Se", "2d", "1/3", "2/3", 0.0649], ["Se", "2d", "1/3", "2/3", 0.8024]], "relaxed_in": "r²SCAN+rVV10", "starting_structure": "a calculated one, made by putting other elements into a structure from the Materials Project or the Crystallography Open Database and relaxing it with the learned potential PET-OMat"}, "values": {"band_gap_eV": 0.0, "band_gap_with_spin_orbit_eV": 0.05}, "ground_state": {"method": "r²SCAN+rVV10", "program": "dft", "energy_above_hull_meV_per_atom": 26, "band_gap_eV": 0.0, "band_gap_with_spin_orbit_eV": 0.07, "magnetic_order": "none"}, "notes_on_the_results": {"notes": ["The bands touch, cross or nearly do, so any gap is under 0.05 eV.", "The band edges aren't followed once the gap has closed, so how far the bands overlap or have crossed is unknown.", "The remaining notes are on the crystal's structure and ground state.", "The ground state's bands, in r²SCAN+rVV10, touch or overlap only slightly, and that functional can close a real gap."]}, "run_times": {"this_property": ["HSE06 single point with band energies (12 atoms, 98 k-points, bands at 6 k-points): 6.4 min on 16 vCPUs (AMD EPYC).", "HSE06+SOC single point with band energies, 5 runs (12 atoms, 98 k-points): from 7.6 min (bands at 4 k-points) to 26 min (bands at 21 k-points) on 16 vCPUs, summing to 80 min.", "Together these used 23 vCPU-hours."]}}